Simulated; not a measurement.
{"formula": "SrSnO3", "space_group": "I4/mcm", "property": "point defect", "of": {"defect": "F on O's site", "site": ["O", "4a", 0, 0, 0.25]}, "method": {"name": "r²SCAN supercell at one k-point, searched from several starting structures in PBEsol, corrected for its size, and set against HSE06's band edges", "program": "VASP 6.6.1, with our DFT code for the band edges and the permittivity, and pydefect 0.10.1 for the correction", "known_error": "Twenty donors' levels were 0.15 eV from measured ones on average, but the seven deeper than 0.1 eV were 0.4 off and the worst 1.4; formation energies were 0.5 eV off for Schottky and Frenkel pairs, nearly all in halides, and a like calculation of neutral oxygen vacancies was 0.8 eV off."}, "notes": ["The remaining notes are on the crystal's structure and ground state.", "A real form can lie above another if it is made at high pressure or temperature. DFT can also misrank two forms, as r²SCAN puts rutile above anatase, and hcp Co above bcc.", "The gap in r²SCAN is typically 20 to 30% too narrow, by our tests."], "caution": "Some of these results are doubtful; see the notes after them.", "structure": {"cell": {"a": 5.675, "c": 8.225}, "sites": [["Sr", "4b", 0, 0.5, 0.25], ["Sn", "4c", 0, 0, 0], ["O", "4a", 0, 0, 0.25], ["O", "8h", 0.1979, 0.6979, 0]], "relaxed_in": "r²SCAN", "starting_structure": "a calculated one from the Materials Project"}, "values": {"host_band_gap_eV": 3.48, "stable_charges": [1, 0], "transition_levels": [{"charges": "+1/0", "above_valence_band_eV": 3.46, "below_conduction_band_eV": 0.01, "kind": "shallow donor"}], "formation_energy_with_fermi_level_at_valence_band_top_eV": {"+1": -2.14, "0": 1.33}, "formation_energy_with_fermi_level_in_mid_gap_eV": -0.4, "growth_for_these_energies": {"favours_the_defect": "most", "chemical_potentials_from_elements_at_0_K_eV": {"F": -4.38, "O": -2.8}, "in_equilibrium_with": ["elemental Sn", "solid SrF₂ from the Materials Project", "solid SnO₂ from the Materials Project"]}}, "ground_state": {"method": "r²SCAN", "program": "our DFT code", "energy_above_hull_meV_per_atom": 7, "magnetic_order": "none"}, "notes_on_the_results": {"notes": ["Charges from +1 to −1 were calculated, in a supercell of 60 atoms whose images lie 9.9 Å apart. There, at one mean-value k-point, away from Γ, VASP relaxed eight defect structures with PBEsol, and then, with r²SCAN, the best at each charge that the defect held. A relaxation stops, often at its first step in the second functional, once it is predicted to gain under 4 meV more in the first or 8 meV in the second, and that gain is counted. One that runs out of steps may have up to 50 meV left. The size correction (after Kumagai and Oba) uses a static permittivity of 15.2 to 18.8 by axis. Of two sites it is on the one that is lowest at a charge of +1, by 0.01 eV in PBEsol. Its other charges were started only there, and on another site its levels may differ.", "Aligned by the mean electrostatic potential, HSE06's valence-band top lies 0.82 eV below r²SCAN's, and its conduction-band bottom 0.09 eV above r²SCAN's, whose gap is 2.57 eV with the supercell's settings. These values leave out spin–orbit coupling, which hardly changes the ground state's gap. Unless it is said below, a deep level stays put while those edges move, so its depth changes by that edge's shift.", "The level (+1/0) is shallow: no deeper state of its electron was found by a search that began in PBEsol, and a hydrogen-like model with a calculated band mass of 0.31 free-electron masses binds it by roughly 0.014 eV.", "At a charge of +1, it has 2 Sn at 2.20 Å and 4 Sr at 2.69 to 3.15 Å, where O had 2 Sn at 2.06 Å and 4 Sr at 2.84 Å.", "At a charge of −1 the extra electrons spread widely from each of the search's usual starting structures that settled in PBEsol, whose conduction band lies too low. So two distorted starting structures were relaxed again at a k-point where that band lies 1.04 eV higher. The lowest structure that kept those electrons localised was relaxed in r²SCAN at the usual k-point, and kept them there too.", "With the Fermi level at the valence-band top, the formation energy is 6.67 eV at a charge of −1. By these runs that charge is never stable, and in a larger cell the defect may not keep it.", "F₂ and O₂ are taken as no richer than at 1000 K and 1 bar, and all else is at 0 K. With the Fermi level less than 2.14 eV above the valence-band top its energy is below zero, so it would form until it had pushed the Fermi level back.", "Only the nearest neighbours are listed, so longer bonds may be left out. HSE06 often makes so wide a gap too narrow, by a few tenths of an eV or, in the widest, by over 2 eV, so levels may lie further from one edge or both than is given, and one just inside the true gap may be missed. The edges' error also passes into the formation energies of charged states, and of those with a shallow or localised carrier.", "The remaining notes are on the crystal's structure and ground state.", "The crystal lies 7 meV per atom above another structure of this formula, a measured one (COD 9014162) in space group Pnma."]}, "run_times": {"this_property": ["Our DFT code, HSE06 single point with band energies (10 atoms, 75 k-points, bands at 3 k-points): 27 s on 16 vCPUs (AMD EPYC).", "Our DFT code, r²SCAN single point with band energies (10 atoms, 5×5×5 k-mesh, bands at 4 k-points): 6 s on 4 vCPUs (AMD EPYC).", "Our DFT code, r²SCAN DFPT Γ-point phonons, permittivity and Born charges with their ground state (10 atoms, 5×5×5 k-mesh, further k-points of its own for the field's response): 19 s on 16 vCPUs (AMD EPYC).", "pydefect, finite-size charge corrections, 8 runs: 2 to 3 s each on 4 vCPUs (AMD EPYC), summing to 23 s.", "Its runs, timed or not, include those on the perfect crystal, and any on an element, but not those behind its hull of competing phases."]}}